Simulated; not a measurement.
{"material": "amorphous Sb₄₈Ge₁₂Te₄₀", "family": "selector and phase-change alloys", "design": {"base": "Sb", "second": "Ge", "second_percent": 12, "third": "Te", "third_percent": 40, "fourth": null, "fourth_percent": 0}, "nominal_atomic_percent": {"Ge": 12.0, "Sb": 48.0, "Te": 40.0}, "method": "One cell of this glass, which learned potentials quenched from the melt and DFT then relaxed. One cell's values scatter about the glass's. The melts were cooled under a load, which was chosen to bring six trial glasses near their measured densities. So fast a quench leaves more disorder than a real glass has, and the composition may really crystallise or unmix. The cells were relaxed in r²SCAN+rVV10 at one k-point, without spin, first by VASP and then more tightly by our DFT code, which moved this cell's atoms by up to 1.29 Å. The density, the neighbours, the spectrum and HSE06's levels are our DFT code's, of the cells as it left them. The moduli, the formation energy and any dielectric constant are VASP's, of the cells as VASP had left them. A cell counts as relaxed if no force is over 0.15 eV/Å. A learned potential proposes how the ions follow a strain or a field, and directions in which it slides are pinned. That can leave one cell's modulus a fifth too high. The moduli are Voigt's averages, an upper bound. Neighbours are counted within 0.4 Å of the sum of their covalent radii but not across four-membered rings, and their means are over the atoms. The mean bond length averages each kind of bond's median. The formation energy is from the elements' crystals and molecules, whose runs had their own cutoff and k-meshes, with no correction. The electrons' responses are plain r²SCAN's. The spectrum is our DFT code's, of independent electrons on a 2×2×2 mesh, with the empty bands raised by HSE06's shift. Tauc's line is fitted where α is 100,000 to 400,000 per cm. The index is at 1550 nm, from that spectrum alone. The index leaves out the defects' absorption, below the Tauc gap or under 0.25 eV in r²SCAN. A nearly gapless cell's index can be a fifth from the others'. In plain r²SCAN this cell's gap is 0.54 eV at Γ, but 0.17 eV on the spectrum's mesh, so a gap at Γ overstates its band gap.", "check_against_measurements": {"summary": "Against measurements on chalcogenide films and glasses, this method's mean error, and its root-mean-square error in a change, were: density 3% low and 4% (32 cases, and 1 with no value); Young's modulus 14% low and 20% (32 cases); index 7% high and 11% (18 cases); dielectric constant κ 4% high and 24% (8 cases, and 2 with no value); Tauc gap 22% low and 29% (27 cases). Over amorphous materials of all sorts, they were 1% high and 2% for 50 bond lengths, and 1% high and 13% for 53 coordination numbers. Between like materials the Tauc gap did no better than predicting no change. There were too few cases to judge dielectric constant κ. No formation energy or thermal conductivity was compared. The check didn't have our DFT code's relaxation, spectra and levels, so the errors with those are untested.", "properties": {"density": {"bar": "met", "least_change_taken_as_resolved": "10%"}, "Young's modulus": {"bar": "missed, with an error in a change of 20%, against a bar of 13% and 44% for predicting no change", "least_change_taken_as_resolved": "22%"}, "refractive index": {"bar": "missed, with an error in a change of 11%, against a bar of 3.5% and 22% for predicting no change", "least_change_taken_as_resolved": "13%"}, "mean bond length": {"bar": "missed, with an error in a change of 2.7% among films, against a bar of 2% and 22% for predicting no change", "least_change_taken_as_resolved": "4%"}, "mean coordination number": {"bar": "missed, with an error in a change of 13% (15% among films), against a bar of 10% and 69% for predicting no change", "least_change_taken_as_resolved": "17%"}}, "failed": {"Tauc gap, between like materials": "an error in a change of 29%, against a bar of 9% and 24% for predicting no change"}}, "atoms_in_the_cell": {"Ge": 12, "Sb": 48, "Te": 40}, "density_g_per_cm3": 5.926, "youngs_modulus_gpa": null, "mean_coordination": 2.84, "mean_bond_length_angstrom": 2.825, "formation_energy_ev_per_atom": 0.061, "refractive_index": 5.684, "tauc_gap_ev": 0.321, "bulk_modulus_gpa": null, "shear_modulus_gpa": null, "hse06_gap_between_levels_at_gamma_ev": 0.751, "failures": ["It gave no response to a field. As VASP had left it, its gap in r²SCAN is under 0.25 eV, which is too narrow for a finite field."], "structure_from_the_learned_potential": {"cubic_cell_side_angstrom": 14.802, "positions_angstrom": {"Ge": [[7.061, 4.091, 7.732], [12.573, 13.906, 0.312], [0.865, 1.283, 10.136], [10.906, 3.226, 14.786], [5.624, 2.876, 12.304], [13.159, 11.899, 11.521], [7.763, 10.242, 13.041], [14.202, 12.499, 13.748], [2.887, 14.629, 10.539], [3.279, 6.82, 1.448], [10.118, 11.187, 2.106], [3.231, 13.445, 13.987]], "Sb": [[0.636, 6.989, 11.584], [1.568, 0.152, 2.108], [0.175, 3.27, 11.789], [14.696, 9.424, 5.688], [12.279, 10.286, 3.583], [5.271, 5.411, 2.533], [6.237, 2.318, 4.146], [12.341, 3.566, 10.267], [12.892, 1.571, 14.009], [9.526, 3.895, 2.189], [0.791, 10.991, 0.762], [3.797, 11.52, 12.212], [6.432, 8.701, 6.94], [7.58, 12.584, 7.152], [14.787, 5.488, 3.064], [10.499, 9.598, 9.111], [11.324, 0.883, 11.588], [0.956, 6.035, 0.38], [0.012, 9.17, 9.789], [3.326, 11.226, 7.829], [8.634, 11.628, 10.815], [6.35, 7.87, 12.662], [9.579, 4.32, 10.936], [10.12, 6.771, 12.398], [9.017, 2.336, 8.253], [11.389, 2.248, 3.719], [5.721, 10.303, 9.243], [12.69, 6.4, 10.756], [2.051, 4.181, 4.657], [9.041, 10.058, 6.587], [1.898, 3.439, 14.343], [8.237, 13.537, 4.495], [11.511, 6.575, 2.194], [8.924, 7.786, 1.633], [6.351, 13.394, 11.046], [7.353, 14.347, 13.588], [3.935, 6.36, 4.984], [2.096, 4.961, 10.13], [0.722, 2.188, 7.607], [4.312, 6.316, 8.615], [13.075, 14.795, 5.29], [6.367, 0.269, 8.689], [10.454, 4.914, 7.646], [0.538, 13.484, 6.489], [2.193, 9.494, 13.506], [11.235, 12.627, 5.811], [12.712, 1.689, 7.696], [3.066, 12.524, 1.658]], "Te": [[2.174, 0.497, 4.818], [7.699, 1.851, 1.651], [13.501, 14.578, 9.863], [2.496, 8.372, 3.412], [8.214, 5.797, 6.09], [10.128, 13.572, 8.241], [13.914, 13.58, 2.541], [13.906, 2.887, 2.272], [8.986, 2.588, 13.072], [8.491, 7.767, 9.929], [4.729, 3.561, 6.687], [7.848, 10.873, 3.347], [1.395, 11.672, 10.58], [13.226, 8.725, 1.418], [1.446, 11.537, 4.68], [4.569, 8.738, 0.136], [8.841, 1.619, 5.52], [3.645, 3.09, 2.423], [6.432, 5.088, 10.131], [7.961, 6.039, 14.46], [3.704, 14.193, 7.955], [4.829, 0.791, 14.211], [10.595, 12.833, 12.532], [5.186, 10.94, 5.609], [0.583, 5.002, 7.684], [0.947, 14.628, 13.42], [6.337, 11.86, 14.565], [13.3, 11.196, 7.469], [12.435, 7.529, 8.172], [4.083, 8.422, 10.593], [12.325, 4.128, 5.63], [9.983, 9.743, 14.561], [1.944, 8.42, 7.515], [13.068, 9.348, 12.294], [5.467, 14.405, 4.252], [10.199, 13.733, 1.509], [4.316, 2.108, 10.117], [12.182, 5.451, 14.173], [10.928, 8.121, 4.773], [3.938, 4.887, 13.061]]}}, "structure_relaxed_by_dft": {"cubic_cell_side_angstrom": 14.906, "positions_angstrom": {"Ge": [[6.862, 4.248, 7.227], [12.74, 13.94, 0.253], [0.935, 1.366, 10.304], [11.02, 3.131, 0.331], [5.773, 2.801, 12.86], [13.51, 11.803, 11.505], [7.671, 10.235, 13.101], [14.419, 12.622, 13.709], [3.12, 0.034, 10.384], [3.162, 6.81, 1.225], [10.284, 11.172, 2.068], [3.45, 13.865, 14.017]], "Sb": [[0.889, 7.921, 12.33], [1.445, 0.012, 2.07], [0.252, 3.484, 11.843], [14.599, 9.495, 5.686], [12.415, 10.205, 3.849], [5.208, 5.429, 2.315], [6.334, 2.149, 4.242], [11.571, 3.76, 10.056], [12.934, 1.548, 14.145], [9.535, 4.076, 2.592], [0.888, 10.966, 0.422], [4.32, 12.868, 11.687], [6.762, 8.624, 6.976], [7.733, 12.729, 7.242], [14.839, 5.401, 3.068], [10.661, 9.643, 9.184], [11.287, 0.88, 11.796], [0.771, 5.979, 0.323], [0.232, 9.069, 9.718], [3.454, 10.955, 7.614], [8.312, 11.569, 10.82], [6.219, 7.908, 12.832], [9.056, 4.542, 11.267], [10.358, 6.808, 12.483], [8.69, 2.606, 8.292], [11.343, 2.227, 3.898], [5.959, 10.408, 9.146], [12.846, 6.185, 10.954], [2.085, 4.209, 4.614], [9.282, 10.071, 6.595], [1.833, 3.452, 14.274], [8.162, 13.541, 4.464], [11.533, 6.653, 2.143], [8.941, 7.892, 1.533], [6.896, 14.082, 11.258], [8.317, 14.18, 14.195], [3.94, 6.458, 4.792], [1.941, 5.332, 10.492], [0.812, 2.362, 7.766], [3.518, 5.404, 7.957], [13.293, 0.034, 5.42], [6.468, 0.236, 8.56], [10.391, 5.02, 7.696], [0.679, 13.653, 6.586], [2.585, 10.209, 13.051], [11.458, 12.772, 5.925], [12.952, 1.594, 7.854], [3.054, 12.558, 1.422]], "Te": [[2.139, 0.442, 4.781], [7.725, 2.112, 1.736], [13.649, 14.733, 10.186], [2.338, 8.277, 3.305], [7.827, 5.397, 5.041], [10.227, 13.657, 8.285], [14.02, 13.423, 2.526], [13.914, 2.777, 2.474], [9.13, 2.567, 13.361], [8.735, 7.796, 10.245], [4.617, 2.943, 6.764], [7.988, 10.898, 3.378], [1.171, 11.642, 10.568], [13.321, 8.81, 1.576], [1.45, 11.566, 4.854], [4.462, 8.85, 0.077], [8.896, 1.452, 5.722], [3.685, 3.055, 2.557], [6.021, 5.933, 9.066], [8.017, 5.964, 14.731], [3.874, 14.108, 7.961], [5.009, 0.974, 14.712], [10.416, 12.97, 12.64], [5.138, 10.43, 5.424], [0.071, 5.032, 8.324], [1.021, 14.783, 13.476], [6.532, 12.029, 14.643], [13.303, 11.23, 7.553], [12.401, 7.452, 8.463], [4.405, 8.692, 10.736], [12.342, 4.041, 5.865], [9.943, 9.812, 14.514], [2.183, 8.308, 7.743], [13.313, 9.299, 12.647], [5.471, 14.331, 4.215], [10.376, 13.861, 1.604], [4.607, 2.208, 10.506], [12.299, 5.372, 14.557], [10.851, 8.148, 5.008], [4.01, 4.928, 13.298]]}}, "structure_as_vasp_had_left_it": {"cubic_cell_side_angstrom": 14.93, "positions_angstrom": {"Ge": [[7.158, 4.325, 7.743], [12.744, 14.049, 0.263], [0.969, 1.237, 10.234], [11.006, 3.261, 0.058], [5.689, 2.75, 12.619], [13.494, 11.861, 11.595], [7.735, 9.966, 12.95], [14.342, 12.561, 13.855], [3.031, 14.682, 10.596], [3.103, 6.811, 1.297], [10.256, 11.322, 2.06], [3.28, 13.773, 14.141]], "Sb": [[0.592, 7.174, 11.728], [1.536, 0.111, 2.122], [0.219, 3.258, 11.874], [14.817, 9.551, 5.572], [12.442, 10.341, 3.488], [5.159, 5.48, 2.403], [6.318, 2.219, 4.275], [12.207, 3.596, 10.276], [13.049, 1.646, 14.162], [9.672, 4.01, 2.33], [0.868, 11.048, 0.649], [4.154, 12.031, 12.339], [6.555, 8.765, 7.335], [7.809, 12.7, 7.261], [14.81, 5.394, 3.01], [10.532, 9.831, 9.322], [11.503, 1.016, 11.704], [0.775, 5.904, 0.263], [14.809, 9.159, 9.754], [3.344, 11.261, 7.773], [8.475, 11.611, 10.842], [5.952, 7.703, 12.774], [9.546, 4.397, 11.091], [10.152, 6.934, 12.536], [9.041, 2.512, 8.446], [11.36, 2.203, 3.872], [5.648, 10.513, 9.455], [12.806, 6.404, 10.912], [2.053, 4.27, 4.626], [9.074, 10.137, 6.818], [1.846, 3.34, 14.309], [8.283, 13.599, 4.519], [11.557, 6.724, 2.158], [8.931, 7.911, 1.552], [6.571, 13.84, 11.183], [7.912, 14.26, 13.748], [3.912, 6.508, 4.878], [1.994, 5.022, 10.248], [0.8, 2.232, 7.723], [4.194, 6.27, 8.668], [13.291, 0.002, 5.38], [6.45, 0.635, 8.912], [10.588, 4.978, 7.704], [0.686, 13.672, 6.557], [2.359, 9.917, 13.337], [11.542, 12.679, 5.886], [12.943, 1.525, 7.83], [3.066, 12.629, 1.59]], "Te": [[2.261, 0.476, 4.825], [7.689, 2.096, 1.74], [13.675, 14.661, 10.096], [2.469, 8.46, 3.272], [8.414, 5.89, 6.0], [10.317, 13.684, 8.221], [14.074, 13.622, 2.508], [13.952, 2.769, 2.418], [9.079, 2.57, 13.228], [8.662, 7.839, 10.057], [4.759, 3.798, 6.807], [7.948, 11.016, 3.258], [1.221, 11.597, 10.771], [13.383, 8.761, 1.338], [1.538, 11.701, 4.724], [4.523, 8.752, 0.124], [8.865, 1.544, 5.719], [3.697, 3.079, 2.563], [6.39, 5.282, 10.117], [8.067, 6.1, 14.498], [3.996, 14.185, 8.052], [4.925, 0.877, 14.523], [10.294, 12.953, 12.68], [5.134, 10.63, 5.663], [0.371, 5.027, 7.924], [0.928, 14.688, 13.416], [6.383, 11.821, 14.413], [13.479, 11.286, 7.481], [12.539, 7.538, 8.305], [4.002, 8.562, 10.665], [12.458, 4.048, 5.774], [9.98, 9.879, 14.673], [1.803, 8.525, 7.529], [13.119, 9.344, 12.44], [5.561, 14.405, 4.292], [10.393, 13.918, 1.567], [4.346, 2.157, 10.324], [12.276, 5.464, 14.266], [10.997, 8.246, 4.647], [4.025, 4.862, 13.279]]}}, "notes_on_the_results": {"why_null": "Values of youngs_modulus_gpa, bulk_modulus_gpa and shear_modulus_gpa that aren't known to be sound are left out."}, "run_times": ["melt and quench on a learned NEP in LAMMPS, and an anneal on PET-MAD-S 1.6, 6 runs (100 atoms): 677 to 1,207 s each on 4 vCPUs (AMD EPYC, Intel Xeon).", "r²SCAN+rVV10 relaxation in our DFT code, 5 runs (100 atoms): 97 to 453 s each on 8 vCPUs (AMD EPYC).", "r²SCAN optical spectrum and HSE06 levels in our DFT code, 5 runs (100 atoms): 121 to 186 s each on 16 vCPUs (AMD EPYC)."]}